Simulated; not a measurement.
{"material": "CuAl on ZnSe(001)", "family": "metallic compounds on III–V and II–VI semiconductors", "design": {"semiconductor": "ZnSe", "face": "(001)", "contact": "CuAl"}, "name": "CuAl on ZnSe(001)", "semiconductor": "ZnSe", "semiconductor_face": "(001)", "contact": "CuAl", "contact_structure": "relaxed from COD 9017528", "contact_space_group": "C2/m", "spin": "none, so any magnetic order is left out", "terminating_element": null, "segregated_element": null, "method": "Periodic cells of alternating semiconductor and contact, each with two interfaces and its own orientation of the contact, which takes the strain. The learned potential PET-MAD chose each cell's endings and arrangement. Our DFT code then relaxed all but the semiconductor's middle in r²SCAN (PAW, 480 eV). A barrier joins r²SCAN's Fermi level to the bulk's HSE06 band edges through the electrostatic potential in that middle, with spin–orbit coupling in the valence edge. It and the interface energy are means of the cell's two interfaces. The interface energy is against the bulk semiconductor and the strained contact, whose strain energy is the learned potential's, at the chemical potentials given, which are in the middle of any range that is left free, and against the pure element for any added atoms. That with no reservoir has each cell at the potentials that favour it least, of those that the two crystals allow. A relaxation has settled once its forces are under 0.12 eV/Å and the next step promises under 0.03 eV, or once they are under 0.35 eV/Å and two steps have gained under 0.03 eV.", "check_against_measurements": {"summary": "This method failed its comparison with measurements on such contacts. Against 47 published barriers of cleanly laid contacts on III–V crystals, nearly all pure metals and two on an antimony-covered face, it was 0.30 eV off (root mean square), and 0.19 eV too low on average. The difference between two contacts on one crystal was 0.22 eV off, which is worse than the 0.17 eV of predicting none, though the difference between two semiconductors under one metal did beat that. These compounds, the ordered alloys and interface energies are unchecked. So these values are this method's, and aren't known to be a real contact's.", "properties": {}}, "notes": ["every interface is clean and at 0 K; the search lets the outer 3 to 4 Å of each crystal mix, which for a reactive metal can take up most or all of the contact, as that may be only 11 Å thick", "the search is short and can miss the lowest arrangement, and the barriers have no image lowering or band bending", "the k-mesh is shifted to leave out the zone's centre, so states at a band's very edge aren't sampled; a negative barrier means that the Fermi level lies in the band, and its size is rough", "VASP supplied the band edges' small steps from the k-mesh to the true extrema, and the spin–orbit shift", "the comparison with measurements above has no II–VI crystal; in a separate one, electron barriers on ZnS, ZnTe and CdTe were nearly 0.4 eV too low"], "caution": "Some of these results are doubtful; see the notes after them.", "electron_barrier_eV": 0.94, "hole_barrier_eV": 1.35, "hse06_band_gap_eV": 2.29, "interface_energy_J_per_m2": 0.93, "interface_energy_with_no_reservoir_J_per_m2": 1.46, "values_are": "means over the cells", "cells_without_a_result": 0, "barrier_standard_error_eV": 0.16, "barrier_standard_error_is": "from the difference between a cell's two interfaces", "chemical_potentials_against_the_elements_eV": {"Zn": -0.85, "Se": -0.85, "Cu": -0.24, "Al": -0.24}, "cells": [{"contact_face": "(20-1)", "contact_strains_percent": [0.4, -1.4], "area_angstrom2": 96.3, "formula": "Al56Cu56Se54Zn47", "electron_barrier_eV": 1.07, "hole_barrier_eV": 1.22, "interface_energy_J_per_m2": 0.83, "rough_electron_barriers_at_the_semiconductors_upper_and_lower_faces_from_the_field_in_its_middle_eV": [1.17, 0.96], "k_mesh": [4, 2, 1], "largest_force_eV_per_angstrom": 0.099, "relaxation_settled": true, "thickest_mixed_layer_angstrom": 0.0, "contact_atoms": 112, "contact_atoms_over_3.6_angstrom_from_the_semiconductors": 90, "structure_from_the_learned_potential": {"lattice_angstrom": [[8.015, 0.0, 0.0], [0.0, 12.022, 0.0], [-3.851, 2.595, 40.904]], "species": ["Cu", "Cu", "Cu", "Cu", "Cu", "Cu", "Cu", "Cu", "Al", "Al", "Cu", "Cu", "Al", "Al", "Cu", "Cu", "Al", "Al", "Al", "Al", "Cu", "Cu", "Cu", "Cu", "Se", "Se", "Se", "Se", "Se", "Se", "Zn", "Zn", "Zn", "Zn", "Zn", "Zn", "Se", "Se", "Se", "Se", "Se", "Se", "Zn", "Zn", "Zn", "Zn", "Zn", "Zn", "Se", "Se", "Se", "Se", "Se", "Se", "Zn", "Zn", "Zn", "Zn", "Zn", "Zn", "Se", "Se", "Se", "Se", "Se", "Se", "Zn", "Zn", "Zn", "Zn", "Zn", "Zn", "Se", "Se", "Se", "Se", "Se", "Se", "Zn", "Zn", "Zn", "Zn", "Zn", "Zn", "Se", "Se", "Se", "Se", "Se", "Se", "Zn", "Zn", "Zn", "Zn", "Zn", "Zn", "Se", "Se", "Se", "Se", "Se", "Se", "Zn", "Zn", "Zn", "Zn", "Zn", "Zn", "Se", "Se", "Se", "Se", "Se", "Se", "Zn", "Zn", "Zn", "Zn", "Zn", "Se", "Se", "Se", "Se", "Se", "Se", "Al", "Al", "Al", "Al", "Al", "Al", "Al", "Al", "Cu", "Cu", "Cu", "Cu", "Cu", "Cu", "Cu", "Cu", "Al", "Al", "Al", "Al", "Cu", "Cu", "Al", "Al", "Cu", "Cu", "Al", "Al", "Cu", "Cu", "Cu", "Cu", "Cu", "Cu", "Cu", "Cu", "Al", "Al", "Al", "Al", "Al", "Al", "Al", "Al", "Al", "Al", "Al", "Al", "Cu", "Cu", "Cu", "Cu", "Cu", "Cu", "Cu", "Cu", "Al", "Al", "Al", "Al", "Cu", "Cu", "Cu", "Cu", "Al", "Al", "Al", "Al", "Cu", "Cu", "Cu", "Cu", "Cu", "Cu", "Cu", "Cu", "Al", "Al", "Al", "Al", "Al", "Al", "Al", "Al", "Al", "Al", "Al", "Al"], "cartesian_positions_angstrom": [[0.0, 3.779, -15.258], [4.008, 3.779, -15.257], [6.012, 9.847, -15.258], [2.004, 9.847, -15.258], [4.008, 8.281, -15.204], [6.012, 2.2, -15.188], [0.001, 8.281, -15.204], [2.005, 2.2, -15.187], [2.005, 4.62, -14.184], [6.012, 4.619, -14.183], [2.002, 12.022, -14.173], [6.009, 12.022, -14.172], [2.006, 7.511, -14.044], [6.013, 7.511, -14.044], [4.008, 6.039, -14.007], [8.015, 6.039, -14.007], [4.008, 10.549, -13.804], [8.015, 10.549, -13.804], [8.016, 1.442, -13.764], [4.009, 1.442, -13.764], [8.015, 3.98, -12.696], [4.008, 3.98, -12.696], [8.015, 8.03, -12.589], [4.008, 8.03, -12.589], [0.002, 2.02, -11.357], [4.009, 2.02, -11.357], [4.01, 10.046, -11.358], [0.003, 10.046, -11.358], [0.004, 5.978, -11.274], [4.011, 5.978, -11.274], [6.012, 2.012, -9.94], [2.005, 2.012, -9.94], [2.005, 10.02, -9.945], [6.013, 10.02, -9.945], [6.015, 6.0, -9.877], [2.008, 6.0, -9.877], [6.013, 0.004, -8.532], [2.006, 0.004, -8.532], [6.013, 8.03, -8.51], [2.005, 8.03, -8.51], [2.005, 3.987, -8.491], [6.013, 3.987, -8.491], [0.002, 0.001, -7.096], [4.009, 0.001, -7.096], [8.017, 8.025, -7.083], [4.009, 8.025, -7.083], [4.009, 3.998, -7.069], [0.002, 3.998, -7.069], [4.007, 1.992, -5.669], [4.007, 6.014, -5.677], [4.007, 10.028, -5.674], [0.0, 1.992, -5.669], [0.0, 6.014, -5.677], [0.0, 10.028, -5.674], [6.011, 10.018, -4.25], [6.011, 2.004, -4.25], [6.011, 6.011, -4.25], [2.004, 10.018, -4.25], [2.004, 2.004, -4.25], [2.004, 6.011, -4.25], [6.011, 12.022, -2.834], [6.011, 4.007, -2.834], [6.011, 8.014, -2.834], [2.004, 12.022, -2.834], [2.004, 4.007, -2.834], [2.004, 8.014, -2.834], [0.0, 8.014, -1.417], [0.0, 0.0, -1.417], [0.0, 4.007, -1.417], [4.007, 8.014, -1.417], [4.007, 0.0, -1.417], [4.007, 4.007, -1.417], [0.0, 10.018, 0.0], [0.0, 2.004, 0.0], [0.0, 6.011, 0.0], [4.007, 10.018, 0.0], [4.007, 2.004, 0.0], [4.007, 6.011, 0.0], [2.004, 6.011, 1.417], [2.004, 10.018, 1.417], [2.004, 2.004, 1.417], [6.011, 6.011, 1.417], [6.011, 10.018, 1.417], [6.011, 2.004, 1.417], [2.004, 8.014, 2.834], [2.004, 12.022, 2.834], [2.004, 4.007, 2.834], [6.011, 8.014, 2.834], [6.011, 12.022, 2.834], [6.011, 4.007, 2.834], [4.007, 4.007, 4.25], [4.007, 8.014, 4.25], [4.007, 0.0, 4.25], [0.0, 4.007, 4.25], [0.0, 8.014, 4.25], [0.0, 0.0, 4.25], [4.017, 6.026, 5.672], [3.986, 10.0, 5.656], [4.004, 2.005, 5.68], [0.013, 6.027, 5.674], [-0.006, 10.008, 5.672], [-0.011, 1.997, 5.676], [1.992, 1.984, 7.07], [5.98, 9.843, 7.063], [6.007, 2.005, 7.09], [2.003, 9.843, 7.094], [6.018, 6.176, 7.094], [2.026, 6.181, 7.099], [2.009, 4.057, 8.414], [5.9, 11.934, 8.42], [1.987, 11.942, 8.448], [6.042, 4.075, 8.449], [6.208, 8.035, 8.654], [1.882, 8.02, 8.695], [7.936, 11.874, 9.664], [4.009, 4.097, 9.769], [4.059, 8.02, 9.628], [0.048, 4.304, 9.786], [3.949, 11.949, 9.881], [7.821, 1.97, 10.959], [3.858, 2.046, 11.125], [4.118, 5.985, 11.36], [0.054, 6.007, 11.546], [4.085, 10.082, 11.523], [0.065, 10.241, 11.63], [5.894, 2.187, 12.573], [2.152, 5.652, 12.792], [0.188, 0.414, 12.844], [2.271, 2.907, 13.036], [6.0, 10.445, 13.145], [2.212, 10.416, 13.157], [7.523, 4.358, 13.296], [4.825, 4.497, 13.36], [2.122, 0.656, 14.324], [0.184, 6.642, 14.335], [6.219, 0.615, 14.36], [2.155, 8.109, 14.352], [6.156, 8.145, 14.388], [4.117, 6.661, 14.403], [0.197, 2.238, 14.465], [4.177, 2.15, 14.489], [6.166, 5.855, 15.526], [0.16, 8.916, 15.537], [4.153, 8.928, 15.557], [4.155, 11.874, 15.566], [2.161, 10.386, 15.607], [6.16, 10.396, 15.601], [2.154, 5.844, 15.68], [6.172, 2.911, 15.719], [0.159, 4.396, 15.717], [4.165, 4.383, 15.753], [0.162, 11.849, 15.739], [2.183, 2.919, 15.805], [2.157, 8.182, 16.99], [6.163, 8.194, 16.988], [4.174, 2.189, 17.095], [0.16, 2.177, 17.045], [4.178, 6.555, 17.025], [0.136, 6.561, 17.007], [6.148, 0.546, 16.994], [2.179, 0.542, 17.004], [6.16, 10.452, 18.206], [2.158, 10.45, 18.205], [0.157, 4.467, 18.269], [4.158, 4.472, 18.292], [4.164, 8.444, 18.471], [0.152, 8.448, 18.463], [6.178, 2.418, 18.525], [2.159, 2.39, 18.554], [2.156, 6.428, 18.746], [6.165, 6.421, 18.73], [4.166, 0.37, 18.718], [0.148, 0.382, 18.723], [4.162, 10.314, 19.95], [0.154, 10.316, 19.948], [6.17, 4.325, 19.972], [2.157, 4.324, 19.971], [6.168, 8.7, 19.993], [2.157, 8.7, 19.99], [0.156, 2.683, 20.007], [4.167, 2.678, 20.003], [6.167, 11.038, 21.277], [2.16, 11.037, 21.277], [0.157, 5.045, 21.288], [4.164, 5.041, 21.284], [6.166, 6.496, 21.33], [2.159, 6.496, 21.333], [0.155, 0.464, 21.288], [4.163, 0.464, 21.286], [4.164, 7.948, 21.322], [0.157, 7.948, 21.321], [6.168, 1.918, 21.337], [2.161, 1.917, 21.346], [4.164, 10.274, 22.6], [0.156, 10.273, 22.6], [6.167, 4.288, 22.608], [2.16, 4.289, 22.609], [6.167, 8.655, 22.669], [2.16, 8.655, 22.668], [0.156, 2.651, 22.63], [4.165, 2.651, 22.629], [0.156, 0.532, 23.868], [4.163, 0.532, 23.868], [2.157, 6.519, 23.889], [6.165, 6.519, 23.889], [6.168, 10.578, 24.111], [2.161, 10.578, 24.11], [0.157, 4.475, 24.188], [4.165, 4.475, 24.187], [4.161, 8.527, 24.385], [0.154, 8.527, 24.385], [6.166, 2.469, 24.27], [2.159, 2.469, 24.272]]}, "structure_relaxed_in_r2scan": {"lattice_angstrom": [[8.015, 0.0, 0.0], [0.0, 12.022, 0.0], [-3.849, 2.594, 40.929]], "species": ["Cu", "Cu", "Cu", "Cu", "Cu", "Cu", "Cu", "Cu", "Al", "Al", "Cu", "Cu", "Al", "Al", "Cu", "Cu", "Al", "Al", "Al", "Al", "Cu", "Cu", "Cu", "Cu", "Se", "Se", "Se", "Se", "Se", "Se", "Zn", "Zn", "Zn", "Zn", "Zn", "Zn", "Se", "Se", "Se", "Se", "Se", "Se", "Zn", "Zn", "Zn", "Zn", "Zn", "Zn", "Se", "Se", "Se", "Se", "Se", "Se", "Zn", "Zn", "Zn", "Zn", "Zn", "Zn", "Se", "Se", "Se", "Se", "Se", "Se", "Zn", "Zn", "Zn", "Zn", "Zn", "Zn", "Se", "Se", "Se", "Se", "Se", "Se", "Zn", "Zn", "Zn", "Zn", "Zn", "Zn", "Se", "Se", "Se", "Se", "Se", "Se", "Zn", "Zn", "Zn", "Zn", "Zn", "Zn", "Se", "Se", "Se", "Se", "Se", "Se", "Zn", "Zn", "Zn", "Zn", "Zn", "Zn", "Se", "Se", "Se", "Se", "Se", "Se", "Zn", "Zn", "Zn", "Zn", "Zn", "Se", "Se", "Se", "Se", "Se", "Se", "Al", "Al", "Al", "Al", "Al", "Al", "Al", "Al", "Cu", "Cu", "Cu", "Cu", "Cu", "Cu", "Cu", "Cu", "Al", "Al", "Al", "Al", "Cu", "Cu", "Al", "Al", "Cu", "Cu", "Al", "Al", "Cu", "Cu", "Cu", "Cu", "Cu", "Cu", "Cu", "Cu", "Al", "Al", "Al", "Al", "Al", "Al", "Al", "Al", "Al", "Al", "Al", "Al", "Cu", "Cu", "Cu", "Cu", "Cu", "Cu", "Cu", "Cu", "Al", "Al", "Al", "Al", "Cu", "Cu", "Cu", "Cu", "Al", "Al", "Al", "Al", "Cu", "Cu", "Cu", "Cu", "Cu", "Cu", "Cu", "Cu", "Al", "Al", "Al", "Al", "Al", "Al", "Al", "Al", "Al", "Al", "Al", "Al"], "cartesian_positions_angstrom": [[-0.001, 3.791, -15.275], [4.008, 3.79, -15.27], [6.01, 9.873, -15.292], [2.004, 9.872, -15.294], [4.007, 8.276, -15.198], [6.011, 2.182, -15.2], [0.0, 8.277, -15.2], [2.003, 2.187, -15.194], [2.003, 4.568, -14.129], [6.011, 4.557, -14.121], [2.006, 12.026, -14.2], [6.015, 12.025, -14.194], [2.004, 7.557, -13.976], [6.011, 7.562, -13.973], [4.01, 6.034, -14.03], [8.012, 6.036, -14.033], [4.007, 10.53, -13.82], [8.018, 10.53, -13.818], [8.015, 1.48, -13.769], [4.007, 1.48, -13.77], [8.014, 4.013, -12.657], [4.006, 4.009, -12.656], [8.016, 8.004, -12.56], [4.006, 8.0, -12.558], [0.004, 2.021, -11.359], [4.01, 2.016, -11.359], [4.011, 10.051, -11.38], [0.003, 10.053, -11.377], [0.003, 5.984, -11.241], [4.009, 5.979, -11.24], [6.014, 2.01, -9.953], [2.007, 2.009, -9.952], [2.007, 10.02, -9.973], [6.013, 10.02, -9.973], [6.014, 5.998, -9.86], [2.006, 5.998, -9.858], [6.012, 0.0, -8.535], [2.005, -0.001, -8.535], [6.012, 8.043, -8.507], [2.006, 8.043, -8.507], [2.005, 3.976, -8.479], [6.013, 3.977, -8.48], [0.002, -0.001, -7.104], [4.009, -0.0, -7.104], [8.016, 8.029, -7.088], [4.009, 8.029, -7.087], [4.009, 3.994, -7.068], [0.001, 3.994, -7.068], [4.008, 1.99, -5.664], [4.008, 6.016, -5.674], [4.008, 10.028, -5.669], [0.0, 1.989, -5.664], [0.0, 6.016, -5.674], [0.0, 10.028, -5.669], [6.011, 10.018, -4.25], [6.011, 2.004, -4.25], [6.011, 6.011, -4.25], [2.004, 10.018, -4.25], [2.004, 2.004, -4.25], [2.004, 6.011, -4.25], [6.011, 12.022, -2.834], [6.011, 4.007, -2.834], [6.011, 8.014, -2.834], [2.004, 12.022, -2.834], [2.004, 4.007, -2.834], [2.004, 8.014, -2.834], [0.0, 8.014, -1.417], [0.0, 0.0, -1.417], [0.0, 4.007, -1.417], [4.007, 8.014, -1.417], [4.007, 0.0, -1.417], [4.007, 4.007, -1.417], [0.0, 10.018, 0.0], [0.0, 2.004, 0.0], [0.0, 6.011, 0.0], [4.007, 10.018, 0.0], [4.007, 2.004, 0.0], [4.007, 6.011, 0.0], [2.004, 6.011, 1.417], [2.004, 10.018, 1.417], [2.004, 2.004, 1.417], [6.011, 6.011, 1.417], [6.011, 10.018, 1.417], [6.011, 2.004, 1.417], [2.004, 8.014, 2.834], [2.004, 12.022, 2.834], [2.004, 4.007, 2.834], [6.011, 8.014, 2.834], [6.011, 12.022, 2.834], [6.011, 4.007, 2.834], [4.007, 4.007, 4.25], [4.007, 8.014, 4.25], [4.007, 0.0, 4.25], [0.0, 4.007, 4.25], [0.0, 8.014, 4.25], [0.0, 0.0, 4.25], [4.018, 6.026, 5.663], [3.976, 9.998, 5.643], [3.999, 2.001, 5.673], [0.012, 6.028, 5.665], [-0.01, 10.006, 5.661], [-0.016, 1.994, 5.669], [1.986, 1.976, 7.069], [5.97, 9.821, 7.043], [6.002, 2.003, 7.089], [1.997, 9.829, 7.086], [6.016, 6.171, 7.089], [2.024, 6.182, 7.092], [2.009, 4.052, 8.388], [5.872, 11.912, 8.38], [1.975, 11.926, 8.432], [6.042, 4.071, 8.432], [6.206, 8.029, 8.634], [1.886, 8.016, 8.676], [7.908, 11.842, 9.63], [4.007, 4.093, 9.757], [4.061, 8.014, 9.631], [0.057, 4.253, 9.78], [3.939, 11.943, 9.878], [7.744, 1.935, 10.903], [3.85, 2.041, 11.105], [4.121, 6.001, 11.313], [0.068, 5.98, 11.518], [4.1, 10.095, 11.533], [0.071, 10.226, 11.629], [5.887, 2.233, 12.594], [2.174, 5.749, 12.786], [0.2, 0.43, 12.798], [2.304, 2.915, 13.017], [6.041, 10.418, 13.137], [2.202, 10.401, 13.139], [7.539, 4.383, 13.308], [4.711, 4.496, 13.386], [2.132, 0.642, 14.304], [0.188, 6.654, 14.404], [6.226, 0.603, 14.34], [2.163, 8.119, 14.333], [6.155, 8.151, 14.381], [4.124, 6.672, 14.462], [0.215, 2.279, 14.413], [4.178, 2.154, 14.504], [6.166, 5.859, 15.529], [0.16, 8.934, 15.52], [4.158, 8.939, 15.569], [4.161, 11.861, 15.566], [2.169, 10.382, 15.606], [6.161, 10.394, 15.609], [2.162, 5.836, 15.694], [6.179, 2.919, 15.663], [0.168, 4.407, 15.745], [4.179, 4.39, 15.818], [0.168, 11.842, 15.718], [2.189, 2.926, 15.79], [2.16, 8.189, 16.968], [6.167, 8.211, 16.987], [4.182, 2.207, 17.089], [0.159, 2.182, 16.993], [4.184, 6.556, 17.056], [0.138, 6.557, 17.036], [6.152, 0.54, 16.982], [2.182, 0.537, 16.986], [6.164, 10.463, 18.22], [2.167, 10.458, 18.214], [0.159, 4.475, 18.293], [4.165, 4.491, 18.337], [4.159, 8.462, 18.474], [0.161, 8.467, 18.46], [6.186, 2.416, 18.514], [2.155, 2.381, 18.547], [2.16, 6.442, 18.762], [6.175, 6.432, 18.744], [4.176, 0.369, 18.706], [0.148, 0.383, 18.7], [4.164, 10.328, 19.958], [0.161, 10.331, 19.953], [6.176, 4.331, 19.971], [2.157, 4.33, 19.968], [6.171, 8.694, 20.005], [2.159, 8.695, 20.016], [0.16, 2.67, 20.011], [4.166, 2.661, 20.001], [6.17, 11.018, 21.306], [2.163, 11.016, 21.314], [0.158, 5.033, 21.301], [4.166, 5.025, 21.294], [6.168, 6.499, 21.359], [2.164, 6.497, 21.363], [0.159, 0.47, 21.288], [4.167, 0.468, 21.293], [4.165, 7.973, 21.348], [0.158, 7.97, 21.347], [6.169, 1.936, 21.358], [2.164, 1.936, 21.375], [4.166, 10.288, 22.617], [0.158, 10.289, 22.612], [6.168, 4.309, 22.607], [2.161, 4.308, 22.608], [6.17, 8.65, 22.694], [2.16, 8.649, 22.699], [0.156, 2.647, 22.638], [4.167, 2.647, 22.639], [0.161, 0.54, 23.902], [4.162, 0.541, 23.902], [2.158, 6.541, 23.948], [6.172, 6.539, 23.946], [6.172, 10.551, 24.17], [2.161, 10.549, 24.174], [0.156, 4.48, 24.203], [4.168, 4.479, 24.203], [4.167, 8.532, 24.403], [0.158, 8.533, 24.404], [6.168, 2.489, 24.276], [2.158, 2.491, 24.279]]}}, {"contact_face": "(001)", "contact_strains_percent": [0.3, -1.4], "area_angstrom2": 96.3, "formula": "Al60Cu56Se54Zn47", "electron_barrier_eV": 1.25, "hole_barrier_eV": 1.04, "interface_energy_J_per_m2": 0.91, "rough_electron_barriers_at_the_semiconductors_upper_and_lower_faces_from_the_field_in_its_middle_eV": [0.64, 1.87], "k_mesh": [4, 2, 1], "largest_force_eV_per_angstrom": 0.049, "relaxation_settled": true, "thickest_mixed_layer_angstrom": 0.0, "contact_atoms": 116, "contact_atoms_over_3.6_angstrom_from_the_semiconductors": 92, "structure_from_the_learned_potential": {"lattice_angstrom": [[8.015, 0.0, 0.0], [0.0, 12.022, 0.0], [3.878, 0.84, 41.563]], "species": ["Cu", "Cu", "Cu", "Cu", "Cu", "Cu", "Cu", "Cu", "Al", "Al", "Al", "Al", "Cu", "Cu", "Cu", "Cu", "Cu", "Cu", "Cu", "Cu", "Al", "Al", "Al", "Al", "Al", "Al", "Al", "Se", "Se", "Se", "Se", "Se", "Se", "Zn", "Zn", "Zn", "Zn", "Zn", "Se", "Se", "Se", "Se", "Se", "Se", "Zn", "Zn", "Zn", "Zn", "Zn", "Zn", "Se", "Se", "Se", "Se", "Se", "Se", "Zn", "Zn", "Zn", "Zn", "Zn", "Zn", "Se", "Se", "Se", "Se", "Se", "Se", "Zn", "Zn", "Zn", "Zn", "Zn", "Zn", "Se", "Se", "Se", "Se", "Se", "Se", "Zn", "Zn", "Zn", "Zn", "Zn", "Zn", "Se", "Se", "Se", "Se", "Se", "Se", "Zn", "Zn", "Zn", "Zn", "Zn", "Zn", "Se", "Se", "Se", "Se", "Se", "Se", "Zn", "Zn", "Zn", "Zn", "Zn", "Zn", "Se", "Se", "Se", "Se", "Se", "Se", "Zn", "Zn", "Zn", "Zn", "Zn", "Zn", "Se", "Se", "Se", "Se", "Se", "Se", "Al", "Al", "Al", "Al", "Al", "Al", "Al", "Al", "Al", "Cu", "Cu", "Cu", "Cu", "Cu", "Cu", "Cu", "Cu", "Al", "Al", "Al", "Al", "Cu", "Cu", "Cu", "Cu", "Cu", "Cu", "Cu", "Cu", "Al", "Al", "Al", "Al", "Al", "Al", "Al", "Al", "Cu", "Cu", "Cu", "Cu", "Al", "Al", "Al", "Al", "Al", "Al", "Al", "Al", "Cu", "Cu", "Cu", "Cu", "Cu", "Cu", "Cu", "Cu", "Al", "Al", "Al", "Al", "Cu", "Cu", "Cu", "Cu", "Cu", "Cu", "Cu", "Cu", "Al", "Al", "Al", "Al", "Al", "Al", "Al", "Al", "Cu", "Cu", "Cu", "Cu", "Al", "Al", "Al", "Al", "Al", "Al", "Al", "Al"], "cartesian_positions_angstrom": [[6.022, 7.193, -16.3], [2.015, 7.191, -16.299], [4.031, 1.274, -16.258], [8.011, 1.273, -16.256], [6.023, 9.828, -15.241], [2.016, 9.799, -15.21], [0.012, 3.762, -15.198], [4.013, 3.762, -15.198], [3.971, 11.236, -14.92], [0.06, 11.235, -14.915], [6.021, 5.214, -14.77], [2.013, 5.238, -14.735], [2.015, 0.746, -14.742], [0.014, 6.736, -14.716], [4.015, 6.734, -14.717], [6.022, 0.65, -14.639], [6.021, 3.022, -13.881], [2.014, 3.041, -13.867], [4.057, 9.1, -13.712], [7.987, 9.1, -13.711], [6.022, 7.688, -13.694], [2.015, 7.776, -13.694], [0.029, 1.522, -13.494], [4.003, 1.523, -13.496], [6.012, 10.786, -12.911], [4.025, 4.265, -12.704], [8.016, 4.265, -12.703], [4.099, 10.31, -11.588], [7.929, 10.314, -11.59], [0.003, 6.14, -11.248], [4.004, 6.139, -11.248], [0.015, 2.249, -11.171], [3.997, 2.249, -11.172], [6.011, 9.937, -10.01], [6.01, 5.978, -9.823], [6.011, 1.982, -9.746], [2.002, 6.052, -9.738], [2.003, 1.956, -9.65], [2.006, 11.863, -8.619], [2.004, 8.162, -8.624], [6.014, 11.942, -8.509], [6.014, 8.028, -8.492], [2.007, 4.024, -8.394], [6.013, 4.003, -8.394], [3.907, 8.039, -7.153], [0.105, 8.038, -7.151], [0.095, -0.023, -7.143], [3.919, -0.021, -7.143], [0.012, 4.014, -6.977], [4.001, 4.015, -6.977], [4.008, 1.965, -5.654], [4.008, 6.055, -5.65], [4.006, 10.018, -5.666], [-0.001, 1.965, -5.654], [-0.002, 6.054, -5.65], [0.001, 10.016, -5.666], [6.011, 10.018, -4.25], [6.011, 2.004, -4.25], [6.011, 6.011, -4.25], [2.004, 10.018, -4.25], [2.004, 2.004, -4.25], [2.004, 6.011, -4.25], [6.011, 12.022, -2.834], [6.011, 4.007, -2.834], [6.011, 8.014, -2.834], [2.004, 12.022, -2.834], [2.004, 4.007, -2.834], [2.004, 8.014, -2.834], [0.0, 8.014, -1.417], [0.0, 0.0, -1.417], [0.0, 4.007, -1.417], [4.007, 8.014, -1.417], [4.007, 0.0, -1.417], [4.007, 4.007, -1.417], [0.0, 10.018, 0.0], [0.0, 2.004, 0.0], [0.0, 6.011, 0.0], [4.007, 10.018, 0.0], [4.007, 2.004, 0.0], [4.007, 6.011, 0.0], [2.004, 6.011, 1.417], [2.004, 10.018, 1.417], [2.004, 2.004, 1.417], [6.011, 6.011, 1.417], [6.011, 10.018, 1.417], [6.011, 2.004, 1.417], [2.004, 8.014, 2.834], [2.004, 12.022, 2.834], [2.004, 4.007, 2.834], [6.011, 8.014, 2.834], [6.011, 12.022, 2.834], [6.011, 4.007, 2.834], [4.007, 4.007, 4.25], [4.007, 8.014, 4.25], [4.007, 0.0, 4.25], [0.0, 4.007, 4.25], [0.0, 8.014, 4.25], [0.0, 0.0, 4.25], [4.006, 6.018, 5.684], [4.009, 10.005, 5.693], [4.019, 2.008, 5.665], [-0.018, 6.019, 5.684], [-0.002, 10.006, 5.692], [0.006, 2.008, 5.667], [2.016, 1.986, 7.048], [6.021, 2.006, 7.06], [1.994, 6.056, 7.066], [6.001, 6.045, 7.1], [2.004, 10.012, 7.101], [6.013, 9.966, 7.106], [6.038, 12.02, 8.455], [1.963, 4.021, 8.448], [2.033, 0.018, 8.496], [5.973, 4.017, 8.504], [1.964, 8.006, 8.569], [5.97, 7.98, 8.625], [8.0, 4.019, 9.855], [3.934, 4.031, 9.851], [4.056, 11.945, 9.875], [8.007, 11.954, 9.872], [7.979, 8.02, 10.038], [3.91, 8.041, 10.047], [0.482, 10.061, 11.276], [3.87, 1.994, 11.251], [4.492, 10.052, 11.304], [7.981, 2.001, 11.271], [3.839, 5.91, 11.452], [0.01, 5.896, 11.458], [5.91, 2.674, 12.365], [5.903, 5.203, 12.908], [1.887, 5.105, 13.15], [3.671, 10.677, 13.433], [7.853, 10.711, 13.452], [3.772, 1.627, 13.805], [-0.018, 1.63, 13.82], [5.878, 7.877, 14.071], [1.871, 7.893, 14.097], [3.879, 6.463, 14.075], [7.883, 6.464, 14.08], [5.897, 0.34, 14.141], [1.879, 0.275, 14.283], [1.883, 2.829, 14.809], [5.888, 2.669, 14.9], [7.871, 8.784, 15.113], [3.877, 8.784, 15.113], [3.889, 4.214, 15.052], [7.888, 4.216, 15.062], [5.867, 10.271, 15.294], [1.858, 10.244, 15.417], [5.886, 5.652, 15.456], [1.878, 5.724, 15.557], [3.913, 11.735, 15.689], [7.891, 11.737, 15.712], [3.881, 2.22, 16.5], [7.907, 2.219, 16.502], [5.881, 8.24, 16.669], [1.874, 8.225, 16.696], [7.875, 6.695, 16.73], [1.894, 0.736, 16.865], [3.893, 6.692, 16.726], [5.897, 0.73, 16.844], [7.853, 9.765, 17.387], [1.884, 3.757, 17.173], [3.897, 9.766, 17.386], [5.89, 3.746, 17.171], [1.878, 6.179, 18.111], [3.897, 0.19, 18.192], [5.884, 6.158, 18.084], [7.896, 0.193, 18.197], [1.878, 8.633, 19.053], [3.883, 2.63, 18.912], [5.884, 8.614, 19.046], [7.892, 2.632, 18.913], [1.888, 11.664, 19.52], [3.886, 5.662, 19.456], [5.894, 11.665, 19.521], [7.889, 5.662, 19.455], [1.882, 4.159, 19.616], [3.888, 10.192, 19.774], [5.888, 4.156, 19.618], [7.894, 10.192, 19.774], [1.882, 6.607, 20.649], [3.889, 0.65, 20.675], [5.889, 6.604, 20.648], [7.897, 0.65, 20.676], [1.884, 2.147, 20.914], [3.886, 8.141, 20.979], [5.891, 2.147, 20.917], [7.892, 8.141, 20.979], [1.883, 9.677, 21.304], [3.887, 3.651, 21.186], [5.891, 9.673, 21.298], [7.893, 3.651, 21.186], [1.885, 0.129, 22.218], [3.886, 6.102, 22.196], [5.892, 0.13, 22.217], [7.894, 6.102, 22.195], [1.884, 4.61, 22.386], [3.89, 10.656, 22.469], [5.891, 4.611, 22.392], [7.895, 10.656, 22.469], [1.881, 7.646, 22.911], [3.882, 1.687, 22.919], [5.888, 7.645, 22.91], [7.898, 1.687, 22.918], [3.884, 4.111, 23.743], [5.892, 10.125, 23.817], [7.898, 4.111, 23.742], [1.885, 10.133, 23.827], [3.893, 6.512, 24.632], [5.888, 0.545, 24.614], [7.887, 6.512, 24.632], [1.883, 0.567, 24.616], [3.896, 9.583, 25.211], [5.892, 3.636, 25.091], [7.891, 9.582, 25.21], [1.884, 3.628, 25.103]]}, "structure_relaxed_in_r2scan": {"lattice_angstrom": [[8.015, 0.0, 0.0], [0.0, 12.022, 0.0], [3.875, 0.86, 41.606]], "species": ["Cu", "Cu", "Cu", "Cu", "Cu", "Cu", "Cu", "Cu", "Al", "Al", "Al", "Al", "Cu", "Cu", "Cu", "Cu", "Cu", "Cu", "Cu", "Cu", "Al", "Al", "Al", "Al", "Al", "Al", "Al", "Se", "Se", "Se", "Se", "Se", "Se", "Zn", "Zn", "Zn", "Zn", "Zn", "Se", "Se", "Se", "Se", "Se", "Se", "Zn", "Zn", "Zn", "Zn", "Zn", "Zn", "Se", "Se", "Se", "Se", "Se", "Se", "Zn", "Zn", "Zn", "Zn", "Zn", "Zn", "Se", "Se", "Se", "Se", "Se", "Se", "Zn", "Zn", "Zn", "Zn", "Zn", "Zn", "Se", "Se", "Se", "Se", "Se", "Se", "Zn", "Zn", "Zn", "Zn", "Zn", "Zn", "Se", "Se", "Se", "Se", "Se", "Se", "Zn", "Zn", "Zn", "Zn", "Zn", "Zn", "Se", "Se", "Se", "Se", "Se", "Se", "Zn", "Zn", "Zn", "Zn", "Zn", "Zn", "Se", "Se", "Se", "Se", "Se", "Se", "Zn", "Zn", "Zn", "Zn", "Zn", "Zn", "Se", "Se", "Se", "Se", "Se", "Se", "Al", "Al", "Al", "Al", "Al", "Al", "Al", "Al", "Al", "Cu", "Cu", "Cu", "Cu", "Cu", "Cu", "Cu", "Cu", "Al", "Al", "Al", "Al", "Cu", "Cu", "Cu", "Cu", "Cu", "Cu", "Cu", "Cu", "Al", "Al", "Al", "Al", "Al", "Al", "Al", "Al", "Cu", "Cu", "Cu", "Cu", "Al", "Al", "Al", "Al", "Al", "Al", "Al", "Al", "Cu", "Cu", "Cu", "Cu", "Cu", "Cu", "Cu", "Cu", "Al", "Al", "Al", "Al", "Cu", "Cu", "Cu", "Cu", "Cu", "Cu", "Cu", "Cu", "Al", "Al", "Al", "Al", "Al", "Al", "Al", "Al", "Cu", "Cu", "Cu", "Cu", "Al", "Al", "Al", "Al", "Al", "Al", "Al", "Al"], "cartesian_positions_angstrom": [[6.022, 7.193, -16.322], [2.015, 7.192, -16.321], [4.032, 1.278, -16.275], [8.01, 1.278, -16.274], [6.022, 9.836, -15.252], [2.014, 9.79, -15.229], [0.012, 3.761, -15.197], [4.014, 3.761, -15.197], [3.959, 11.243, -14.906], [0.069, 11.243, -14.903], [6.021, 5.215, -14.766], [2.014, 5.23, -14.74], [2.013, 0.762, -14.756], [0.015, 6.732, -14.744], [4.015, 6.732, -14.744], [6.02, 0.65, -14.643], [6.019, 3.032, -13.862], [2.012, 3.05, -13.85], [4.037, 9.084, -13.705], [8.008, 9.084, -13.703], [6.022, 7.693, -13.743], [2.015, 7.731, -13.716], [0.025, 1.554, -13.506], [4.0, 1.552, -13.506], [6.016, 10.798, -12.902], [4.022, 4.272, -12.681], [8.011, 4.272, -12.681], [4.081, 10.327, -11.61], [7.951, 10.328, -11.61], [0.005, 6.136, -11.216], [3.998, 6.136, -11.216], [0.017, 2.236, -11.18], [4.0, 2.236, -11.18], [6.014, 9.942, -9.996], [6.01, 5.975, -9.805], [6.014, 1.986, -9.742], [2.002, 6.05, -9.718], [2.007, 1.951, -9.648], [2.006, 11.857, -8.616], [2.004, 8.165, -8.608], [6.014, 11.946, -8.508], [6.012, 8.034, -8.488], [2.005, 4.013, -8.384], [6.012, 3.996, -8.38], [3.904, 8.04, -7.148], [0.106, 8.04, -7.147], [0.099, -0.027, -7.139], [3.914, -0.027, -7.139], [0.01, 4.009, -6.973], [3.999, 4.01, -6.972], [4.009, 1.962, -5.651], [4.009, 6.052, -5.648], [4.006, 10.018, -5.66], [-0.001, 1.962, -5.651], [-0.002, 6.051, -5.648], [0.002, 10.018, -5.66], [6.011, 10.018, -4.25], [6.011, 2.004, -4.25], [6.011, 6.011, -4.25], [2.004, 10.018, -4.25], [2.004, 2.004, -4.25], [2.004, 6.011, -4.25], [6.011, 12.022, -2.834], [6.011, 4.007, -2.834], [6.011, 8.014, -2.834], [2.004, 12.022, -2.834], [2.004, 4.007, -2.834], [2.004, 8.014, -2.834], [0.0, 8.014, -1.417], [0.0, 0.0, -1.417], [0.0, 4.007, -1.417], [4.007, 8.014, -1.417], [4.007, 0.0, -1.417], [4.007, 4.007, -1.417], [0.0, 10.018, 0.0], [0.0, 2.004, 0.0], [0.0, 6.011, 0.0], [4.007, 10.018, 0.0], [4.007, 2.004, 0.0], [4.007, 6.011, 0.0], [2.004, 6.011, 1.417], [2.004, 10.018, 1.417], [2.004, 2.004, 1.417], [6.011, 6.011, 1.417], [6.011, 10.018, 1.417], [6.011, 2.004, 1.417], [2.004, 8.014, 2.834], [2.004, 12.022, 2.834], [2.004, 4.007, 2.834], [6.011, 8.014, 2.834], [6.011, 12.022, 2.834], [6.011, 4.007, 2.834], [4.007, 4.007, 4.25], [4.007, 8.014, 4.25], [4.007, 0.0, 4.25], [0.0, 4.007, 4.25], [0.0, 8.014, 4.25], [0.0, 0.0, 4.25], [4.004, 6.018, 5.678], [4.01, 10.006, 5.689], [4.022, 2.007, 5.661], [-0.021, 6.019, 5.678], [-0.002, 10.006, 5.687], [0.005, 2.007, 5.662], [2.017, 1.981, 7.039], [6.022, 2.004, 7.057], [1.991, 6.062, 7.053], [5.998, 6.047, 7.092], [2.003, 10.016, 7.093], [6.012, 9.969, 7.1], [6.039, 12.018, 8.45], [1.963, 4.019, 8.422], [2.032, 0.018, 8.487], [5.972, 4.017, 8.49], [1.957, 8.011, 8.548], [5.963, 7.985, 8.604], [8.006, 4.03, 9.833], [3.928, 4.041, 9.832], [4.051, 11.928, 9.869], [8.006, 11.93, 9.87], [7.966, 8.024, 10.013], [3.898, 8.045, 10.022], [0.492, 10.042, 11.274], [3.87, 1.996, 11.233], [4.5, 10.04, 11.299], [7.976, 2.001, 11.247], [3.824, 5.928, 11.415], [0.025, 5.913, 11.419], [5.912, 2.672, 12.356], [5.901, 5.21, 12.904], [1.885, 5.117, 13.141], [3.747, 10.767, 13.426], [7.862, 10.774, 13.432], [3.751, 1.634, 13.769], [0.018, 1.634, 13.775], [5.882, 7.881, 14.082], [1.873, 7.856, 14.14], [3.887, 6.46, 14.088], [7.875, 6.462, 14.091], [5.896, 0.356, 14.113], [1.88, 0.282, 14.278], [1.885, 2.8, 14.844], [5.891, 2.647, 14.898], [7.874, 8.808, 15.094], [3.88, 8.808, 15.091], [3.893, 4.205, 15.028], [7.889, 4.207, 15.034], [5.874, 10.278, 15.287], [1.865, 10.238, 15.378], [5.885, 5.646, 15.467], [1.877, 5.701, 15.571], [3.911, 11.73, 15.715], [7.883, 11.727, 15.731], [3.88, 2.204, 16.5], [7.901, 2.202, 16.501], [5.884, 8.236, 16.665], [1.879, 8.236, 16.7], [7.876, 6.69, 16.713], [1.889, 0.722, 16.86], [3.893, 6.689, 16.711], [5.893, 0.717, 16.84], [7.87, 9.767, 17.403], [1.884, 3.75, 17.176], [3.892, 9.769, 17.4], [5.89, 3.754, 17.166], [1.878, 6.186, 18.108], [3.896, 0.19, 18.205], [5.885, 6.174, 18.092], [7.893, 0.192, 18.209], [1.881, 8.62, 19.072], [3.882, 2.618, 18.93], [5.887, 8.612, 19.059], [7.89, 2.62, 18.931], [1.885, 11.646, 19.526], [3.884, 5.665, 19.452], [5.892, 11.653, 19.537], [7.89, 5.665, 19.453], [1.88, 4.146, 19.582], [3.89, 10.176, 19.768], [5.888, 4.143, 19.584], [7.891, 10.176, 19.768], [1.88, 6.576, 20.643], [3.886, 0.624, 20.675], [5.888, 6.571, 20.642], [7.894, 0.624, 20.676], [1.882, 2.155, 20.939], [3.886, 8.14, 21.0], [5.889, 2.152, 20.936], [7.891, 8.141, 20.999], [1.883, 9.701, 21.348], [3.885, 3.681, 21.219], [5.89, 9.692, 21.35], [7.891, 3.682, 21.219], [1.882, 0.139, 22.26], [3.885, 6.109, 22.245], [5.89, 0.141, 22.265], [7.893, 6.109, 22.244], [1.881, 4.621, 22.411], [3.888, 10.664, 22.475], [5.888, 4.616, 22.425], [7.891, 10.663, 22.475], [1.882, 7.649, 22.918], [3.883, 1.69, 22.924], [5.889, 7.642, 22.92], [7.895, 1.69, 22.924], [3.879, 4.113, 23.769], [5.889, 10.14, 23.845], [7.897, 4.113, 23.77], [1.883, 10.152, 23.853], [3.888, 6.52, 24.657], [5.889, 0.571, 24.648], [7.889, 6.52, 24.657], [1.882, 0.6, 24.648], [3.888, 9.6, 25.275], [5.888, 3.692, 25.166], [7.891, 9.6, 25.274], [1.88, 3.678, 25.181]]}}, {"contact_face": "(31-1)", "contact_strains_percent": [1.0, -0.7], "area_angstrom2": 96.3, "formula": "Al43Cu39Se54Zn48", "electron_barrier_eV": 0.63, "hole_barrier_eV": 1.66, "interface_energy_J_per_m2": 1.0, "k_mesh": [4, 2, 1], "largest_force_eV_per_angstrom": 0.088, "relaxation_settled": true, "thickest_mixed_layer_angstrom": 0.0, "contact_atoms": 82, "contact_atoms_over_3.6_angstrom_from_the_semiconductors": 59, "structure_from_the_learned_potential": {"lattice_angstrom": [[-8.015, 0.0, 0.0], [-4.007, -12.022, 0.0], [2.289, -1.778, 36.944]], "species": ["Al", "Cu", "Cu", "Al", "Cu", "Cu", "Al", "Al", "Al", "Al", "Cu", "Cu", "Cu", "Al", "Cu", "Al", "Al", "Al", "Cu", "Al", "Al", "Al", "Cu", "Se", "Se", "Se", "Se", "Se", "Se", "Zn", "Zn", "Zn", "Zn", "Zn", "Zn", "Se", "Se", "Se", "Se", "Se", "Se", "Zn", "Zn", "Zn", "Zn", "Zn", "Zn", "Se", "Se", "Se", "Se", "Se", "Se", "Zn", "Zn", "Zn", "Zn", "Zn", "Zn", "Se", "Se", "Se", "Se", "Se", "Se", "Zn", "Zn", "Zn", "Zn", "Zn", "Zn", "Se", "Se", "Se", "Se", "Se", "Se", "Zn", "Zn", "Zn", "Zn", "Zn", "Zn", "Se", "Se", "Se", "Se", "Se", "Se", "Zn", "Zn", "Zn", "Zn", "Zn", "Zn", "Se", "Se", "Se", "Se", "Se", "Se", "Zn", "Zn", "Zn", "Zn", "Zn", "Zn", "Se", "Se", "Se", "Se", "Se", "Se", "Zn", "Zn", "Zn", "Zn", "Zn", "Zn", "Se", "Se", "Se", "Se", "Se", "Se", "Al", "Al", "Cu", "Cu", "Cu", "Al", "Al", "Al", "Cu", "Cu", "Cu", "Cu", "Al", "Al", "Al", "Al", "Al", "Cu", "Cu", "Cu", "Al", "Cu", "Al", "Cu", "Cu", "Al", "Al", "Al", "Al", "Cu", "Cu", "Cu", "Cu", "Al", "Al", "Al", "Al", "Cu", "Cu", "Al", "Al", "Cu", "Cu", "Cu", "Cu", "Al", "Al", "Al", "Al", "Cu", "Cu", "Cu", "Cu", "Al", "Al", "Al", "Al", "Cu", "Cu"], "cartesian_positions_angstrom": [[-4.032, -8.129, -15.68], [-6.087, -2.103, -15.637], [-7.997, -8.178, -15.613], [-2.043, -2.205, -15.564], [-10.097, -9.716, -15.341], [-8.022, -3.686, -15.176], [-2.117, -4.913, -14.762], [-7.67, -10.447, -14.663], [-4.324, -10.718, -14.649], [-5.664, -4.312, -14.534], [-5.898, 0.036, -14.364], [-2.15, -0.245, -14.317], [-7.807, -6.024, -14.182], [-9.852, -7.519, -14.109], [-4.139, -6.228, -14.149], [-6.195, -8.173, -13.994], [-7.918, -1.358, -14.003], [-4.282, -1.861, -13.994], [-3.912, -8.596, -13.184], [-9.973, -10.128, -12.822], [-8.679, -4.075, -12.706], [-3.497, -4.147, -12.653], [-8.08, -11.849, -12.622], [-8.017, -6.093, -11.494], [-8.022, -2.031, -11.506], [-4.036, -6.124, -11.374], [-3.99, -1.994, -11.331], [-3.913, -10.144, -11.279], [-8.066, -9.867, -11.241], [-10.009, -6.061, -9.989], [-6.06, -5.966, -9.99], [-6.049, -2.053, -9.948], [-1.945, -1.98, -9.931], [-5.978, -10.002, -9.863], [-10.019, -9.991, -9.724], [-1.986, -4.019, -8.582], [-6.011, -7.967, -8.538], [-6.03, -4.018, -8.527], [-1.991, -0.006, -8.522], [-6.019, -0.068, -8.504], [-10.013, -7.955, -8.439], [-3.991, -4.005, -7.118], [-8.031, -4.011, -7.09], [-4.025, -7.986, -7.066], [-4.011, -0.026, -7.078], [-7.991, -8.007, -7.06], [-8.007, -0.01, -7.059], [-8.011, -6.003, -5.671], [-8.02, -2.015, -5.674], [-4.011, -5.986, -5.675], [-4.002, -2.021, -5.682], [-8.012, -10.031, -5.686], [-4.01, -10.01, -5.684], [-6.011, -10.018, -4.25], [-6.011, -6.011, -4.25], [-10.018, -10.018, -4.25], [-2.004, -6.011, -4.25], [-2.004, -2.004, -4.25], [-6.011, -2.004, -4.25], [-6.011, -8.014, -2.834], [-6.011, -4.007, -2.834], [-10.018, -8.014, -2.834], [-2.004, -4.007, -2.834], [-2.004, 0.0, -2.834], [-6.011, 0.0, -2.834], [0.0, 0.0, -1.417], [-4.007, -8.014, -1.417], [-4.007, 0.0, -1.417], [-8.014, -8.014, -1.417], [-8.014, -4.007, -1.417], [-4.007, -4.007, -1.417], [-4.007, -10.018, 0.0], [-4.007, -6.011, 0.0], [-8.014, -10.018, 0.0], [-8.014, -6.011, 0.0], [-8.014, -2.004, 0.0], [-4.007, -2.004, 0.0], [-6.011, -2.004, 1.417], [-10.018, -10.018, 1.417], [-2.004, -2.004, 1.417], [-6.011, -10.018, 1.417], [-6.011, -6.011, 1.417], [-2.004, -6.011, 1.417], [-6.011, 0.0, 2.834], [-10.018, -8.014, 2.834], [-2.004, 0.0, 2.834], [-6.011, -8.014, 2.834], [-6.011, -4.007, 2.834], [-2.004, -4.007, 2.834], [-4.007, -4.007, 4.25], [-4.007, 0.0, 4.25], [-8.014, -4.007, 4.25], [0.0, 0.0, 4.25], [-4.007, -8.014, 4.25], [-8.014, -8.014, 4.25], [-4.018, -2.008, 5.673], [-8.015, -10.015, 5.686], [-8.021, -2.009, 5.668], [-4.003, -10.011, 5.686], [-4.016, -6.011, 5.676], [-8.007, -6.014, 5.676], [-2.011, -2.012, 7.061], [-10.019, -6.03, 7.061], [-6.023, -2.054, 7.072], [-6.009, -10.011, 7.086], [-6.01, -6.0, 7.094], [-10.014, -9.98, 7.096], [-6.039, -0.022, 8.457], [-2.018, -4.023, 8.474], [-2.005, -0.013, 8.501], [-5.977, -8.005, 8.53], [-9.997, -7.98, 8.561], [-6.033, -4.014, 8.563], [-4.052, -0.065, 9.832], [-8.001, -0.044, 9.886], [-3.968, -4.029, 9.927], [-8.095, -3.991, 9.933], [-7.958, -7.811, 9.931], [-3.995, -7.971, 9.978], [-8.023, -10.0, 11.197], [-4.034, -10.055, 11.291], [-3.92, -2.012, 11.332], [-8.173, -2.0, 11.402], [-4.067, -5.982, 11.419], [-7.98, -5.916, 11.462], [-6.036, -2.653, 12.276], [-10.024, -9.822, 12.674], [-6.041, -9.875, 12.779], [-6.034, -5.237, 12.971], [-8.088, -11.35, 13.308], [-3.669, -6.001, 13.81], [-8.17, -6.544, 13.839], [-5.738, -12.02, 13.913], [-3.748, -1.751, 14.065], [-8.121, -2.023, 14.051], [-5.846, -7.745, 14.143], [-10.106, -8.035, 14.276], [-6.045, -0.618, 14.219], [-4.251, -9.566, 14.506], [-2.213, -3.629, 14.519], [-7.725, -9.171, 14.613], [-5.544, -3.432, 14.62], [-9.875, -10.331, 15.173], [-7.89, -4.307, 15.207], [-9.915, -5.858, 15.498], [-5.964, -5.905, 15.544], [-11.951, -11.861, 15.552], [-7.873, -11.901, 15.66], [-1.892, -1.47, 15.899], [-3.945, -7.42, 15.917], [-9.609, -8.058, 16.705], [-7.554, -2.117, 16.55], [-4.004, -2.513, 16.722], [-6.034, -8.499, 16.738], [-3.742, -9.787, 17.002], [-1.756, -3.804, 17.009], [-5.972, -4.002, 17.019], [-7.981, -9.963, 17.072], [-5.681, -11.261, 17.297], [-3.667, -5.275, 17.334], [-8.159, -5.677, 17.355], [-10.153, -11.717, 17.29], [-3.806, -0.309, 18.105], [-5.791, -6.328, 18.085], [-3.828, -7.893, 18.449], [-1.785, -1.864, 18.377], [-5.846, -1.91, 18.407], [-7.83, -7.879, 18.473], [-7.872, -3.466, 18.782], [-9.869, -9.452, 18.772], [-7.512, -10.08, 19.564], [-5.541, -4.126, 19.521], [-1.997, -4.513, 19.509], [-3.959, -10.531, 19.565], [-9.71, -11.815, 19.779], [-7.665, -5.813, 19.864], [-3.908, -5.99, 19.917], [-5.913, -11.997, 19.81], [-7.618, -1.289, 20.132], [-9.666, -7.249, 20.129], [-6.016, -7.72, 20.22], [-4.08, -1.699, 20.157], [-1.716, -2.362, 20.813], [-3.704, -8.322, 21.009]]}, "structure_relaxed_in_r2scan": {"lattice_angstrom": [[-8.015, 0.0, 0.0], [-4.007, -12.022, 0.0], [2.283, -1.761, 36.954]], "species": ["Al", "Cu", "Cu", "Al", "Cu", "Cu", "Al", "Al", "Al", "Al", "Cu", "Cu", "Cu", "Al", "Cu", "Al", "Al", "Al", "Cu", "Al", "Al", "Al", "Cu", "Se", "Se", "Se", "Se", "Se", "Se", "Zn", "Zn", "Zn", "Zn", "Zn", "Zn", "Se", "Se", "Se", "Se", "Se", "Se", "Zn", "Zn", "Zn", "Zn", "Zn", "Zn", "Se", "Se", "Se", "Se", "Se", "Se", "Zn", "Zn", "Zn", "Zn", "Zn", "Zn", "Se", "Se", "Se", "Se", "Se", "Se", "Zn", "Zn", "Zn", "Zn", "Zn", "Zn", "Se", "Se", "Se", "Se", "Se", "Se", "Zn", "Zn", "Zn", "Zn", "Zn", "Zn", "Se", "Se", "Se", "Se", "Se", "Se", "Zn", "Zn", "Zn", "Zn", "Zn", "Zn", "Se", "Se", "Se", "Se", "Se", "Se", "Zn", "Zn", "Zn", "Zn", "Zn", "Zn", "Se", "Se", "Se", "Se", "Se", "Se", "Zn", "Zn", "Zn", "Zn", "Zn", "Zn", "Se", "Se", "Se", "Se", "Se", "Se", "Al", "Al", "Cu", "Cu", "Cu", "Al", "Al", "Al", "Cu", "Cu", "Cu", "Cu", "Al", "Al", "Al", "Al", "Al", "Cu", "Cu", "Cu", "Al", "Cu", "Al", "Cu", "Cu", "Al", "Al", "Al", "Al", "Cu", "Cu", "Cu", "Cu", "Al", "Al", "Al", "Al", "Cu", "Cu", "Al", "Al", "Cu", "Cu", "Cu", "Cu", "Al", "Al", "Al", "Al", "Cu", "Cu", "Cu", "Cu", "Al", "Al", "Al", "Al", "Cu", "Cu"], "cartesian_positions_angstrom": [[-4.026, -8.156, -15.689], [-6.059, -2.123, -15.658], [-8.0, -8.194, -15.622], [-2.052, -2.238, -15.545], [-10.078, -9.75, -15.403], [-8.004, -3.682, -15.166], [-2.101, -4.939, -14.739], [-7.667, -10.466, -14.694], [-4.329, -10.727, -14.652], [-5.681, -4.346, -14.53], [-5.923, 0.021, -14.354], [-2.152, -0.247, -14.339], [-7.815, -6.071, -14.214], [-9.869, -7.565, -14.11], [-4.127, -6.238, -14.234], [-6.174, -8.195, -14.015], [-7.921, -1.359, -14.014], [-4.274, -1.841, -14.01], [-3.927, -8.592, -13.149], [-9.972, -10.115, -12.865], [-8.606, -4.079, -12.741], [-3.557, -4.157, -12.706], [-8.092, -11.853, -12.628], [-8.032, -6.07, -11.443], [-8.025, -2.045, -11.49], [-4.006, -6.088, -11.304], [-3.988, -2.007, -11.324], [-3.932, -10.161, -11.266], [-8.046, -9.857, -11.245], [-9.994, -6.052, -9.956], [-6.053, -5.941, -9.997], [-6.048, -2.057, -9.964], [-1.942, -1.966, -9.937], [-5.975, -9.979, -9.878], [-10.008, -9.986, -9.755], [-1.984, -3.997, -8.544], [-6.012, -7.955, -8.516], [-6.029, -4.004, -8.496], [-1.99, 0.01, -8.504], [-6.015, -0.065, -8.497], [-10.009, -7.967, -8.416], [-3.989, -3.999, -7.122], [-8.033, -4.004, -7.087], [-4.028, -7.985, -7.072], [-4.008, -0.024, -7.088], [-7.985, -8.007, -7.064], [-8.005, -0.008, -7.071], [-8.011, -5.998, -5.654], [-8.018, -2.008, -5.656], [-4.01, -5.983, -5.662], [-4.004, -2.017, -5.666], [-8.012, -10.031, -5.672], [-4.009, -10.011, -5.672], [-6.011, -10.018, -4.25], [-6.011, -6.011, -4.25], [-10.018, -10.018, -4.25], [-2.004, -6.011, -4.25], [-2.004, -2.004, -4.25], [-6.011, -2.004, -4.25], [-6.011, -8.014, -2.834], [-6.011, -4.007, -2.834], [-10.018, -8.014, -2.834], [-2.004, -4.007, -2.834], [-2.004, 0.0, -2.834], [-6.011, 0.0, -2.834], [0.0, 0.0, -1.417], [-4.007, -8.014, -1.417], [-4.007, 0.0, -1.417], [-8.014, -8.014, -1.417], [-8.014, -4.007, -1.417], [-4.007, -4.007, -1.417], [-4.007, -10.018, 0.0], [-4.007, -6.011, 0.0], [-8.014, -10.018, 0.0], [-8.014, -6.011, 0.0], [-8.014, -2.004, 0.0], [-4.007, -2.004, 0.0], [-6.011, -2.004, 1.417], [-10.018, -10.018, 1.417], [-2.004, -2.004, 1.417], [-6.011, -10.018, 1.417], [-6.011, -6.011, 1.417], [-2.004, -6.011, 1.417], [-6.011, 0.0, 2.834], [-10.018, -8.014, 2.834], [-2.004, 0.0, 2.834], [-6.011, -8.014, 2.834], [-6.011, -4.007, 2.834], [-2.004, -4.007, 2.834], [-4.007, -4.007, 4.25], [-4.007, 0.0, 4.25], [-8.014, -4.007, 4.25], [0.0, 0.0, 4.25], [-4.007, -8.014, 4.25], [-8.014, -8.014, 4.25], [-4.014, -2.008, 5.661], [-8.009, -10.014, 5.675], [-8.016, -2.008, 5.654], [-4.0, -10.01, 5.674], [-4.011, -6.013, 5.662], [-8.002, -6.016, 5.661], [-2.004, -2.005, 7.067], [-10.014, -6.042, 7.061], [-6.02, -2.053, 7.079], [-6.004, -10.006, 7.098], [-6.005, -6.004, 7.099], [-10.011, -9.975, 7.105], [-6.038, -0.015, 8.439], [-2.0, -4.031, 8.442], [-1.994, -0.009, 8.487], [-5.966, -8.001, 8.523], [-9.989, -7.982, 8.554], [-6.028, -4.022, 8.536], [-4.049, -0.063, 9.83], [-7.99, -0.048, 9.902], [-3.95, -4.026, 9.906], [-8.088, -4.002, 9.935], [-7.944, -7.817, 9.955], [-3.985, -7.967, 10.001], [-8.026, -10.004, 11.186], [-4.027, -10.054, 11.305], [-3.918, -2.02, 11.282], [-8.162, -2.014, 11.372], [-4.042, -5.96, 11.397], [-7.973, -5.918, 11.454], [-6.02, -2.644, 12.258], [-10.01, -9.837, 12.699], [-6.038, -9.871, 12.791], [-6.014, -5.234, 12.963], [-8.057, -11.333, 13.331], [-3.671, -6.012, 13.81], [-8.169, -6.525, 13.848], [-5.733, -12.034, 13.923], [-3.779, -1.774, 14.122], [-8.08, -2.032, 14.079], [-5.837, -7.74, 14.154], [-10.099, -8.018, 14.268], [-6.041, -0.57, 14.164], [-4.258, -9.552, 14.548], [-2.182, -3.616, 14.508], [-7.729, -9.144, 14.612], [-5.644, -3.387, 14.625], [-9.875, -10.324, 15.199], [-7.911, -4.316, 15.236], [-9.929, -5.839, 15.516], [-5.959, -5.875, 15.522], [-11.945, -11.864, 15.554], [-7.872, -11.908, 15.67], [-1.871, -1.473, 15.894], [-3.932, -7.392, 15.932], [-9.617, -8.033, 16.71], [-7.561, -2.121, 16.569], [-4.01, -2.512, 16.698], [-6.017, -8.487, 16.735], [-3.741, -9.789, 17.01], [-1.758, -3.808, 17.022], [-5.962, -3.998, 17.032], [-7.97, -9.947, 17.054], [-5.69, -11.26, 17.279], [-3.681, -5.248, 17.352], [-8.159, -5.657, 17.374], [-10.15, -11.721, 17.288], [-3.825, -0.308, 18.133], [-5.803, -6.336, 18.075], [-3.822, -7.889, 18.454], [-1.807, -1.867, 18.37], [-5.85, -1.908, 18.409], [-7.835, -7.867, 18.478], [-7.858, -3.454, 18.797], [-9.855, -9.448, 18.752], [-7.531, -10.068, 19.567], [-5.546, -4.131, 19.532], [-1.985, -4.526, 19.51], [-3.956, -10.527, 19.562], [-9.72, -11.819, 19.78], [-7.675, -5.814, 19.889], [-3.919, -5.988, 19.926], [-5.908, -11.986, 19.788], [-7.635, -1.276, 20.142], [-9.671, -7.264, 20.16], [-6.013, -7.706, 20.206], [-4.092, -1.717, 20.166], [-1.728, -2.362, 20.805], [-3.731, -8.344, 20.991]]}}, {"contact_face": "(111)", "contact_strains_percent": [1.0, -0.7], "area_angstrom2": 96.3, "formula": "Al51Cu46Se54Zn48", "electron_barrier_eV": 0.82, "hole_barrier_eV": 1.47, "interface_energy_J_per_m2": 0.99, "rough_electron_barriers_at_the_semiconductors_upper_and_lower_faces_from_the_field_in_its_middle_eV": [0.77, 0.87], "k_mesh": [4, 2, 1], "largest_force_eV_per_angstrom": 0.051, "relaxation_settled": true, "thickest_mixed_layer_angstrom": 0.0, "contact_atoms": 97, "contact_atoms_over_3.6_angstrom_from_the_semiconductors": 74, "structure_from_the_learned_potential": {"lattice_angstrom": [[-8.015, 0.0, 0.0], [-4.007, -12.022, 0.0], [-0.671, -4.57, 39.119]], "species": ["Al", "Al", "Al", "Cu", "Al", "Al", "Cu", "Al", "Al", "Al", "Cu", "Cu", "Cu", "Cu", "Cu", "Cu", "Cu", "Cu", "Al", "Al", "Al", "Cu", "Al", "Al", "Cu", "Al", "Al", "Al", "Al", "Al", "Cu", "Se", "Se", "Se", "Se", "Se", "Se", "Zn", "Zn", "Zn", "Zn", "Zn", "Zn", "Se", "Se", "Se", "Se", "Se", "Se", "Zn", "Zn", "Zn", "Zn", "Zn", "Zn", "Se", "Se", "Se", "Se", "Se", "Se", "Zn", "Zn", "Zn", "Zn", "Zn", "Zn", "Se", "Se", "Se", "Se", "Se", "Se", "Zn", "Zn", "Zn", "Zn", "Zn", "Zn", "Se", "Se", "Se", "Se", "Se", "Se", "Zn", "Zn", "Zn", "Zn", "Zn", "Zn", "Se", "Se", "Se", "Se", "Se", "Se", "Zn", "Zn", "Zn", "Zn", "Zn", "Zn", "Se", "Se", "Se", "Se", "Se", "Se", "Zn", "Zn", "Zn", "Zn", "Zn", "Zn", "Se", "Se", "Se", "Se", "Se", "Se", "Zn", "Zn", "Zn", "Zn", "Zn", "Zn", "Se", "Se", "Se", "Se", "Se", "Se", "Al", "Cu", "Cu", "Cu", "Al", "Al", "Al", "Al", "Cu", "Al", "Cu", "Al", "Al", "Al", "Al", "Al", "Cu", "Cu", "Cu", "Cu", "Cu", "Cu", "Cu", "Cu", "Al", "Al", "Al", "Al", "Al", "Al", "Cu", "Cu", "Al", "Al", "Al", "Al", "Cu", "Cu", "Cu", "Cu", "Cu", "Cu", "Cu", "Cu", "Al", "Al", "Al", "Al", "Al", "Al", "Cu", "Cu", "Al", "Al", "Al", "Al", "Cu", "Cu", "Cu", "Cu", "Cu", "Cu", "Cu", "Cu", "Al", "Al"], "cartesian_positions_angstrom": [[-5.538, -11.533, -16.538], [-7.58, -5.536, -16.561], [-5.322, -3.717, -16.569], [-9.527, -11.563, -16.54], [-9.726, -7.426, -16.503], [-3.705, -1.402, -16.48], [-3.543, -5.582, -16.428], [-3.346, -9.745, -16.419], [-5.304, -7.307, -16.155], [-7.276, -1.292, -16.123], [-7.663, -7.686, -15.191], [-7.74, -3.576, -15.188], [-1.634, -1.664, -15.14], [-5.603, -9.599, -15.085], [-3.45, -3.535, -14.911], [-9.507, -5.418, -14.89], [-7.444, -11.474, -14.872], [-9.484, -9.521, -14.875], [-5.799, 0.061, -14.139], [-5.714, -3.106, -13.94], [-3.777, -5.98, -13.856], [-5.672, -7.514, -13.784], [-5.01, -11.545, -13.72], [-7.13, -5.522, -13.708], [-7.611, -1.488, -13.689], [-3.61, -8.908, -13.612], [-9.398, -7.397, -13.433], [-3.558, -1.439, -13.443], [-7.45, -9.486, -13.409], [-1.335, -3.429, -13.308], [-3.786, -3.823, -12.489], [-4.062, -10.211, -11.521], [-8.112, -6.19, -11.464], [-8.129, -2.219, -11.412], [-4.036, -5.9, -11.301], [-7.962, -10.186, -11.218], [-3.965, -1.865, -11.084], [-10.076, -10.046, -10.011], [-6.091, -6.067, -9.968], [-6.132, -2.069, -9.926], [-5.962, -9.968, -9.922], [-2.04, -5.943, -9.907], [-1.928, -1.93, -9.782], [-10.036, -8.027, -8.583], [-6.056, -0.018, -8.551], [-6.051, -4.061, -8.529], [-5.991, -8.001, -8.503], [-1.981, -3.991, -8.463], [-5.951, -11.946, -8.446], [-4.022, -0.002, -7.117], [-8.036, -8.04, -7.119], [-4.027, -4.01, -7.094], [-3.98, -7.994, -7.089], [-8.004, -4.024, -7.04], [-11.987, -12.002, -7.03], [-8.017, -6.045, -5.676], [-8.008, -2.004, -5.658], [-4.006, -6.002, -5.674], [-4.014, -2.001, -5.69], [-8.023, -10.028, -5.689], [-3.999, -9.988, -5.661], [-6.011, -10.018, -4.25], [-6.011, -6.011, -4.25], [-10.018, -10.018, -4.25], [-2.004, -6.011, -4.25], [-2.004, -2.004, -4.25], [-6.011, -2.004, -4.25], [-6.011, -8.014, -2.834], [-6.011, -4.007, -2.834], [-10.018, -8.014, -2.834], [-2.004, -4.007, -2.834], [-2.004, 0.0, -2.834], [-6.011, 0.0, -2.834], [0.0, 0.0, -1.417], [-4.007, -8.014, -1.417], [-4.007, 0.0, -1.417], [-8.014, -8.014, -1.417], [-8.014, -4.007, -1.417], [-4.007, -4.007, -1.417], [-4.007, -10.018, 0.0], [-4.007, -6.011, 0.0], [-8.014, -10.018, 0.0], [-8.014, -6.011, 0.0], [-8.014, -2.004, 0.0], [-4.007, -2.004, 0.0], [-6.011, -2.004, 1.417], [-10.018, -10.018, 1.417], [-2.004, -2.004, 1.417], [-6.011, -10.018, 1.417], [-6.011, -6.011, 1.417], [-2.004, -6.011, 1.417], [-6.011, 0.0, 2.834], [-10.018, -8.014, 2.834], [-2.004, 0.0, 2.834], [-6.011, -8.014, 2.834], [-6.011, -4.007, 2.834], [-2.004, -4.007, 2.834], [-4.007, -4.007, 4.25], [-4.007, 0.0, 4.25], [-8.014, -4.007, 4.25], [0.0, 0.0, 4.25], [-4.007, -8.014, 4.25], [-8.014, -8.014, 4.25], [-4.004, -1.997, 5.679], [-8.011, -10.028, 5.672], [-8.018, -1.998, 5.673], [-4.012, -10.026, 5.67], [-4.016, -6.009, 5.678], [-8.016, -6.01, 5.675], [-10.019, -10.059, 7.068], [-2.007, -6.005, 7.073], [-6.014, -1.98, 7.077], [-6.01, -10.064, 7.084], [-6.017, -6.007, 7.089], [-1.999, -1.96, 7.089], [-10.039, -8.039, 8.463], [-6.026, -8.045, 8.486], [-2.012, -3.981, 8.491], [-6.039, -3.985, 8.507], [-6.018, -0.007, 8.542], [-5.978, -12.019, 8.584], [-8.042, -8.077, 9.85], [-4.024, -8.112, 9.876], [-4.02, -3.953, 9.87], [-8.047, -3.918, 9.919], [-8.019, -11.998, 9.947], [-11.99, -11.963, 10.052], [-4.016, -6.021, 11.181], [-8.154, -6.036, 11.202], [-3.942, -1.992, 11.363], [-8.048, -10.019, 11.372], [-3.808, -9.954, 11.442], [-7.924, -1.999, 11.431], [-6.108, -6.019, 12.479], [-5.934, -10.08, 12.535], [-2.055, -6.102, 12.737], [-1.939, -1.902, 12.787], [-4.284, -2.149, 13.757], [-10.171, -8.263, 13.796], [-7.997, -10.13, 13.876], [-7.814, -2.539, 13.908], [-3.981, -10.016, 14.001], [-2.099, -4.07, 14.057], [-5.903, -4.152, 14.14], [-5.92, -8.164, 14.143], [-4.187, -5.958, 14.23], [-10.56, -12.0, 14.332], [-5.718, -11.782, 14.411], [-7.819, -5.542, 14.557], [-4.158, -0.144, 15.287], [-2.162, -2.024, 15.325], [-8.123, -8.079, 15.339], [-10.037, -6.233, 15.365], [-5.991, -2.048, 15.526], [-9.94, -9.92, 15.608], [-3.913, -8.054, 15.625], [-4.005, -3.829, 15.698], [-4.287, -10.381, 16.482], [-6.304, -4.328, 16.602], [-6.224, -7.916, 16.889], [-8.249, -1.874, 16.87], [-6.042, -0.088, 16.998], [-4.015, -6.082, 16.992], [-8.067, -6.068, 16.963], [-2.059, -0.038, 16.892], [-1.874, -4.171, 16.903], [-7.886, -10.237, 16.938], [-3.792, -1.762, 17.303], [-9.761, -7.855, 17.294], [-4.113, -8.296, 18.197], [-6.139, -2.273, 18.19], [-10.236, -10.11, 18.269], [-4.198, -4.082, 18.267], [-8.004, -4.04, 18.453], [-5.967, -10.069, 18.43], [-6.063, -5.899, 18.534], [-4.072, -11.887, 18.528], [-2.401, -0.346, 19.37], [-8.417, -6.351, 19.387], [-8.299, -9.955, 19.73], [-2.284, -3.934, 19.745], [-8.139, -2.077, 19.777], [-6.144, -8.104, 19.751], [-10.15, -8.101, 19.785], [-4.124, -2.084, 19.788], [-3.962, -6.248, 19.822], [-5.976, -0.239, 19.806], [-5.856, -3.825, 20.154], [-3.86, -9.831, 20.202], [-6.196, -10.315, 21.019], [-8.202, -4.288, 21.028], [-0.277, -0.113, 21.105], [-6.275, -6.135, 21.084], [-10.052, -6.086, 21.307], [-4.058, -0.078, 21.288], [-8.158, -7.915, 21.345], [-2.117, -1.906, 21.373], [-4.477, -2.356, 22.29], [-10.533, -8.363, 22.259]]}, "structure_relaxed_in_r2scan": {"lattice_angstrom": [[-8.015, 0.0, 0.0], [-4.007, -12.022, 0.0], [-0.644, -4.579, 39.107]], "species": ["Al", "Al", "Al", "Cu", "Al", "Al", "Cu", "Al", "Al", "Al", "Cu", "Cu", "Cu", "Cu", "Cu", "Cu", "Cu", "Cu", "Al", "Al", "Al", "Cu", "Al", "Al", "Cu", "Al", "Al", "Al", "Al", "Al", "Cu", "Se", "Se", "Se", "Se", "Se", "Se", "Zn", "Zn", "Zn", "Zn", "Zn", "Zn", "Se", "Se", "Se", "Se", "Se", "Se", "Zn", "Zn", "Zn", "Zn", "Zn", "Zn", "Se", "Se", "Se", "Se", "Se", "Se", "Zn", "Zn", "Zn", "Zn", "Zn", "Zn", "Se", "Se", "Se", "Se", "Se", "Se", "Zn", "Zn", "Zn", "Zn", "Zn", "Zn", "Se", "Se", "Se", "Se", "Se", "Se", "Zn", "Zn", "Zn", "Zn", "Zn", "Zn", "Se", "Se", "Se", "Se", "Se", "Se", "Zn", "Zn", "Zn", "Zn", "Zn", "Zn", "Se", "Se", "Se", "Se", "Se", "Se", "Zn", "Zn", "Zn", "Zn", "Zn", "Zn", "Se", "Se", "Se", "Se", "Se", "Se", "Zn", "Zn", "Zn", "Zn", "Zn", "Zn", "Se", "Se", "Se", "Se", "Se", "Se", "Al", "Cu", "Cu", "Cu", "Al", "Al", "Al", "Al", "Cu", "Al", "Cu", "Al", "Al", "Al", "Al", "Al", "Cu", "Cu", "Cu", "Cu", "Cu", "Cu", "Cu", "Cu", "Al", "Al", "Al", "Al", "Al", "Al", "Cu", "Cu", "Al", "Al", "Al", "Al", "Cu", "Cu", "Cu", "Cu", "Cu", "Cu", "Cu", "Cu", "Al", "Al", "Al", "Al", "Al", "Al", "Cu", "Cu", "Al", "Al", "Al", "Al", "Cu", "Cu", "Cu", "Cu", "Cu", "Cu", "Cu", "Cu", "Al", "Al"], "cartesian_positions_angstrom": [[-5.57, -11.524, -16.529], [-7.579, -5.515, -16.554], [-5.36, -3.712, -16.551], [-9.526, -11.556, -16.533], [-9.728, -7.428, -16.48], [-3.713, -1.407, -16.471], [-3.534, -5.564, -16.439], [-3.368, -9.748, -16.402], [-5.307, -7.286, -16.127], [-7.28, -1.284, -16.105], [-7.654, -7.684, -15.19], [-7.744, -3.55, -15.171], [-1.628, -1.67, -15.128], [-5.61, -9.593, -15.059], [-3.456, -3.542, -14.932], [-9.522, -5.401, -14.891], [-7.489, -11.478, -14.889], [-9.486, -9.515, -14.878], [-5.824, 0.108, -14.117], [-5.71, -3.171, -13.917], [-3.781, -5.97, -13.869], [-5.684, -7.506, -13.772], [-4.902, -11.532, -13.793], [-7.167, -5.513, -13.72], [-7.576, -1.499, -13.654], [-3.624, -8.893, -13.616], [-9.418, -7.403, -13.457], [-3.573, -1.465, -13.486], [-7.481, -9.525, -13.423], [-1.369, -3.43, -13.292], [-3.774, -3.827, -12.477], [-4.06, -10.178, -11.507], [-8.114, -6.235, -11.466], [-8.099, -2.284, -11.386], [-4.042, -5.916, -11.293], [-7.946, -10.171, -11.206], [-3.945, -1.848, -11.101], [-10.072, -10.05, -10.029], [-6.088, -6.063, -9.975], [-6.098, -2.063, -9.938], [-5.951, -9.952, -9.916], [-2.044, -5.948, -9.917], [-1.908, -1.927, -9.801], [-10.034, -8.032, -8.569], [-6.044, -0.014, -8.539], [-6.048, -4.057, -8.518], [-5.99, -7.993, -8.48], [-1.982, -3.992, -8.457], [-5.946, -11.946, -8.439], [-4.016, -0.001, -7.126], [-8.04, -8.041, -7.122], [-4.026, -4.013, -7.103], [-3.973, -7.993, -7.09], [-8.005, -4.026, -7.048], [-11.98, -12.004, -7.036], [-8.017, -6.044, -5.665], [-8.008, -2.007, -5.651], [-4.005, -6.002, -5.662], [-4.013, -2.002, -5.684], [-8.021, -10.028, -5.677], [-3.998, -9.989, -5.651], [-6.011, -10.018, -4.25], [-6.011, -6.011, -4.25], [-10.018, -10.018, -4.25], [-2.004, -6.011, -4.25], [-2.004, -2.004, -4.25], [-6.011, -2.004, -4.25], [-6.011, -8.014, -2.834], [-6.011, -4.007, -2.834], [-10.018, -8.014, -2.834], [-2.004, -4.007, -2.834], [-2.004, 0.0, -2.834], [-6.011, 0.0, -2.834], [0.0, 0.0, -1.417], [-4.007, -8.014, -1.417], [-4.007, 0.0, -1.417], [-8.014, -8.014, -1.417], [-8.014, -4.007, -1.417], [-4.007, -4.007, -1.417], [-4.007, -10.018, 0.0], [-4.007, -6.011, 0.0], [-8.014, -10.018, 0.0], [-8.014, -6.011, 0.0], [-8.014, -2.004, 0.0], [-4.007, -2.004, 0.0], [-6.011, -2.004, 1.417], [-10.018, -10.018, 1.417], [-2.004, -2.004, 1.417], [-6.011, -10.018, 1.417], [-6.011, -6.011, 1.417], [-2.004, -6.011, 1.417], [-6.011, 0.0, 2.834], [-10.018, -8.014, 2.834], [-2.004, 0.0, 2.834], [-6.011, -8.014, 2.834], [-6.011, -4.007, 2.834], [-2.004, -4.007, 2.834], [-4.007, -4.007, 4.25], [-4.007, 0.0, 4.25], [-8.014, -4.007, 4.25], [0.0, 0.0, 4.25], [-4.007, -8.014, 4.25], [-8.014, -8.014, 4.25], [-4.003, -1.996, 5.674], [-8.008, -10.028, 5.668], [-8.014, -1.998, 5.668], [-4.01, -10.026, 5.663], [-4.013, -6.007, 5.673], [-8.012, -6.008, 5.67], [-10.018, -10.058, 7.072], [-2.003, -5.999, 7.081], [-6.011, -1.984, 7.088], [-6.006, -10.056, 7.09], [-6.015, -6.003, 7.098], [-1.997, -1.962, 7.095], [-10.029, -8.035, 8.45], [-6.019, -8.038, 8.484], [-2.001, -3.978, 8.489], [-6.027, -3.985, 8.51], [-6.018, -0.005, 8.538], [-5.974, -12.015, 8.569], [-8.038, -8.079, 9.864], [-4.009, -8.1, 9.879], [-4.002, -3.938, 9.894], [-8.039, -3.9, 9.943], [-8.012, -11.986, 9.949], [-11.995, -11.969, 10.06], [-3.999, -6.016, 11.2], [-8.14, -6.034, 11.205], [-3.951, -1.972, 11.357], [-8.074, -10.015, 11.373], [-3.838, -9.951, 11.422], [-7.91, -1.987, 11.45], [-6.107, -5.984, 12.501], [-5.956, -10.066, 12.524], [-2.036, -6.086, 12.74], [-1.943, -1.922, 12.76], [-4.306, -2.205, 13.75], [-10.181, -8.26, 13.788], [-8.02, -10.137, 13.897], [-7.844, -2.552, 13.959], [-3.988, -10.048, 13.993], [-2.107, -4.06, 14.058], [-5.917, -4.17, 14.139], [-5.923, -8.162, 14.155], [-4.176, -5.959, 14.221], [-10.556, -12.016, 14.32], [-5.735, -11.79, 14.388], [-7.853, -5.514, 14.577], [-4.145, -0.166, 15.28], [-2.176, -2.02, 15.326], [-8.128, -8.069, 15.327], [-10.042, -6.249, 15.35], [-6.005, -2.044, 15.527], [-9.964, -9.917, 15.595], [-3.918, -8.068, 15.619], [-4.02, -3.837, 15.7], [-4.306, -10.379, 16.482], [-6.31, -4.324, 16.595], [-6.223, -7.93, 16.885], [-8.248, -1.868, 16.865], [-6.037, -0.087, 16.99], [-4.031, -6.084, 16.987], [-8.082, -6.078, 16.963], [-2.075, -0.039, 16.873], [-1.874, -4.161, 16.878], [-7.893, -10.217, 16.918], [-3.807, -1.78, 17.293], [-9.782, -7.865, 17.276], [-4.106, -8.3, 18.21], [-6.13, -2.277, 18.204], [-10.236, -10.11, 18.266], [-4.195, -4.092, 18.284], [-8.016, -4.033, 18.435], [-5.983, -10.069, 18.419], [-6.075, -5.9, 18.508], [-4.089, -11.876, 18.511], [-2.388, -0.335, 19.368], [-8.411, -6.338, 19.384], [-8.29, -9.958, 19.728], [-2.275, -3.937, 19.751], [-8.132, -2.079, 19.785], [-6.141, -8.107, 19.753], [-10.144, -8.099, 19.78], [-4.111, -2.077, 19.778], [-3.972, -6.238, 19.836], [-5.985, -0.231, 19.8], [-5.854, -3.836, 20.151], [-3.864, -9.836, 20.191], [-6.178, -10.324, 21.022], [-8.176, -4.297, 21.041], [-0.253, -0.116, 21.117], [-6.263, -6.14, 21.087], [-10.046, -6.081, 21.293], [-4.061, -0.074, 21.276], [-8.167, -7.898, 21.324], [-2.121, -1.889, 21.376], [-4.449, -2.363, 22.279], [-10.497, -8.347, 22.265]]}}], "notes_on_the_results": {"notes": ["in cells 1, 2, 3 and 4 the two interfaces together are rich in the semiconductor's anions, as the search could choose among a face's endings and add atoms; a real contact with fewer to draw on could have another barrier", "the search could add or remove atoms at the chemical potentials given, as if from a reservoir, and the interface energy includes what that gained; had the two crystals been their only source, with pure elements left over, the same cells would give 1.46 J/m², or less if those elements reacted in turn", "the calculated gap is 0.2 to 0.4 eV narrower than the measured one"]}, "run_times": ["structure search with the learned potential PET-MAD, 8 runs (165 to 217 atoms): 657 to 1,265 s each on 16 vCPUs (AMD EPYC, Intel Xeon).", "r²SCAN relaxation in our DFT code, 2 runs (213 to 217 atoms): 202 to 261 s each on 60 vCPUs (AMD EPYC).", "r²SCAN single point in our DFT code (213 atoms): 738 s on 60 vCPUs (Intel Xeon).", "r²SCAN single point in our DFT code, 3 runs (184 to 217 atoms): 127 to 221 s each on 60 vCPUs (AMD EPYC, Intel Xeon).", "r²SCAN relaxation in our DFT code, 2 runs (184 to 199 atoms): 221 to 680 s each on 16 vCPUs (AMD EPYC)."]}